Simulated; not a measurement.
{"formula": "Ta2Co2RuIrZn2", "space_group": "P-4m2", "property": "optical response and colour of a metal", "method": {"name": "r²SCAN", "program": "dft", "known_error": "In our tests on 21 metals, its reflectance near 633 nm missed the measured one by 4 percentage points in the median, but by 19 to 28 in copper, TiN and AuAl₂, and in an earlier test by 38 in VN."}, "notes": ["The spectrum is that of independent particles, without local fields or spin–orbit coupling. The free electrons' damping isn't calculated, but taken as 0.1 eV. The transitions between bands are smeared by 0.1 eV, and their lifetimes, which would smooth peaks and dips, are left out.", "A reflectance is a flat surface's at normal incidence, and the colour is that of its mirror reflection in daylight. They and ε are means over polarisations. The film is free-standing and has that mean ε, and the sunlight is AM1.5G. The sphere is far smaller than the wavelength, and a value for a range is a mean over photon energy. The dip is the lowest clear local minimum from 390 to 750 nm, and its place is only rough.", "These are the figures of the magnetic order that is given, and can change much with that order. The plasma energy and colour can be far off if the moments are false.", "The lowest plasmon is taken as the first energy at which ε₁ rises through zero with an ε₂ under 2, or under 5 if that zero is sharp. The strongest peak of energy loss can lie far higher. Over 8 eV ε₁ often grazes zero, so the plasmon can be many eV wide, and another zero could have counted. Its energy hasn't been tested against measurement.", "The remaining notes are on the crystal's structure and ground state.", "r²SCAN puts the magnetic metals Cr, Fe and Co too low in energy beside many of their compounds, so one that has been made can seem unstable, most of all where that element is among its competing phases.", "r²SCAN can give a metal moments that are too large, or that the real one lacks, and can choose the wrong order."], "values": {"unscreened_plasma_energy_of_free_electrons_eV": 3.51, "least_unscreened_plasma_energy_over_polarisations_eV": 3.19, "polarisation_of_plasmon_and_onset": "across c", "lowest_plasmon_eV": 16.25, "interband_onset_eV": null, "reflectance_percent": {"450 nm": 48, "550 nm": 49, "633 nm": 49, "650 nm": 49}, "permittivity_at_633_nm": {"ε1": 14, "ε2": 20}, "dip_in_reflectance": {"wavelength_nm": 430, "reflectance_percent": 47}, "interband_ε2": {"0.5 eV": 21, "0.75 eV": 29, "1 eV": 25, "1.25 eV": 22, "1.5 eV": 20, "2 eV": 20, "3 eV": 19, "5 eV": 11}, "colour_CIELAB": {"L*": 76, "a*": -2, "b*": 1, "C*": 2}, "sunlight_absorbed_by_an_opaque_piece_percent": 49, "daylight_through_a_10_nm_film_percent": 20, "width_of_hyperbolic_range_eV": 0.0, "absorption_of_a_small_sphere_in_water_um2_per_um3": {"400 to 700 nm": 8.3, "700 to 1350 nm": 4.2}, "mean_interband_ε2_from_800_to_2500_nm": 24}, "structure": {"cell": {"a": 4.29, "c": 6.04}, "sites": [["Ta", "2g", 0, 0.5, 0.2479], ["Co", "1a", 0, 0, 0], ["Co", "1c", 0.5, 0.5, 0.5], ["Ru", "1b", 0.5, 0.5, 0], ["Ir", "1d", 0, 0, 0.5], ["Zn", "2g", 0, 0.5, 0.7523]], "relaxed_in": "r²SCAN", "starting_structure": "a calculated one from the Open Quantum Materials Database"}, "ground_state": {"method": "r²SCAN", "program": "dft", "energy_above_hull_meV_per_atom": 36, "magnetic_order": "ferrimagnetic", "kind_of_order_is_decided_in_this_method": false}, "notes_on_the_results": {"notes": ["The free electrons' plasma energy is 3.51 eV (3.7 across c and 3.2 along c). The plasmon is given for light polarised across c, where the crystal conducts best. That polarisation's ε₁ first rises through zero at 0.57 eV, but with an ε₂ of 31 that is too damped to count as a plasmon. The lowest zero that is sharp, or has little loss, is the plasmon at 16.25 eV.", "Up to 8 eV, the mean ε₂ of the transitions between bands has local peaks of 30 at 0.8 eV and 30 at 3.5 eV. For light polarised across c, the ε₂ of the transitions between bands is already over 1 at 0.3 eV, the lowest energy that is looked at, so no onset is given. A clear window, in which it stays under 1 just above the plasmon, is looked for only where the plasmon lies under 5 eV.", "The absorption of a small sphere of it in water has no strong, clear peak between 0.5 and 5 eV, but rises to 49 μm² per μm³ by 5 eV. The sphere's plasmon needs ε₁ near −3.5 and a small ε₂.", "From 0.51 eV to 0.57 eV, ε₁ is negative for one polarisation and positive for another, and that is the widest of several such stretches. But to count as hyperbolic it has to be larger in size than ε₂ in both, and no such range is 0.05 eV wide. Within that stretch it comes nearest at 0.53 eV, where ε is −5.8 + 31i across c and 4.3 + 25i along c."]}, "run_times": {"this_property": ["r²SCAN single point with independent-particle optics (8 atoms, 768 k-points, 384-point k-mesh for the optics, 125 bands, k·p interpolation between the k-points, spin-polarised): 2.8 min on 4 vCPUs (AMD EPYC)."]}}